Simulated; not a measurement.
{"formula": "RbCu2HfCl8", "space_group": "P-1", "property": "Bader charges", "method": {"name": "r²SCAN+U+rVV10 (U = 3 eV on Cu), with Bader's analysis of the density", "program": "our DFT code", "known_error": "In our tests on over 100 crystals, our DFT code's and VASP's mean charges of an element differed by 0.01 e in the median, and by about 0.3 e at most, in perchlorates, where our DFT code's match a calculation with all the electrons."}, "notes": ["Sites are numbered by element in the order of the structure's list, and are given only where an element's atoms differ by 0.05 e or more.", "A Bader charge is not an oxidation state: in a salt it's usually smaller, and in an alloy it also counts how the atoms share the space.", "Our own script averages the atoms' charges, and gives any maximum of the density on a bond between two like atoms of a non-metal or metalloid to those atoms.", "The values leave out spin–orbit coupling.", "The remaining notes are on the crystal's structure and ground state.", "In our tests on five chlorides and bromides, the gap in r²SCAN with a U was up to 1.5 eV too narrow.", "r²SCAN+U+rVV10 can choose the wrong magnetic order, or give one to a crystal that really has none."], "structure": {"cell": {"a": 6.087, "b": 6.555, "c": 8.274, "alpha": 75.54, "beta": 80.07, "gamma": 85.3}, "sites": [["Rb", "1a", 0, 0, 0], ["Cu", "2i", 0.4866, 0.5202, 0.8167], ["Hf", "1g", 0, 0.5, 0.5], ["Cl", "2i", 0.0909, 0.5259, 0.7763], ["Cl", "2i", 0.1692, 0.8307, 0.3628], ["Cl", "2i", 0.3588, 0.3037, 0.4446], ["Cl", "2i", 0.4821, 0.2382, 0.0309]], "relaxed_in": "r²SCAN+U+rVV10 (U = 3 eV on Cu)", "starting_structure": "a calculated one from the Alexandria database"}, "values": {"mean_charges_e": {"Rb": 0.89, "Cu": 0.83, "Hf": 2.5, "Cl": -0.63}, "charges_of_unlike_sites_e": {"Cl1": -0.68, "Cl2": -0.66, "Cl3": -0.61, "Cl4": -0.56}, "mean_basin_volumes_Å3": {"Rb": 28.3, "Cu": 13.5, "Hf": 11.4, "Cl": 29.8}}, "ground_state": {"method": "r²SCAN+U+rVV10", "program": "our DFT code", "energy_above_hull_meV_per_atom": 45, "magnetic_order": "antiferromagnetic"}, "notes_on_the_results": {"notes": ["The basins leave out 3% of the cell, where the density is under 0.001 electrons per bohr³."]}, "run_times": {"this_property": ["Our DFT code, r²SCAN+U+rVV10 single point with Bader charges (24 atoms, 60 k-points, spin-polarised): 1.9 min on 16 vCPUs (Intel Xeon)."]}}